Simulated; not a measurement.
{"formula": "Li4WO5", "space_group": "P-1", "property": "point defect", "of": {"defect": "Cl on O's site", "site": ["O", "2i", 0.2779, 0.0107, 0.249]}, "method": {"name": "HSE06 supercell at one k-point, with the atoms held where r²SCAN left them after a search in PBEsol, and corrected for its size", "program": "VASP 6.6.1, with our DFT code for the band gap and the permittivities, and pydefect 0.10.1 for the correction"}, "notes": ["Only the nearest neighbours are listed, so longer bonds may be left out.", "In such a compound of W, HSE06's gap may be too wide as well as too narrow, and the levels' depths err with it.", "The remaining notes are on the crystal's structure and ground state.", "In a wide-gap oxide of Ti, V, Nb, Ta, Mo or W, the gap in r²SCAN is typically 0 to 15% below the measured edge of absorption, by our tests."], "caution": "Some of these results are doubtful; see the notes after them.", "values": {"host_band_gap_eV": 5.06, "stable_charges": [1, -1], "further_charges_may_be_stable": true, "transition_levels": [{"charges": "+1/-1", "above_valence_band_eV": 4.17, "below_conduction_band_eV": 0.89}]}, "structure": {"cell": {"a": 5.059, "b": 5.094, "c": 7.703, "alpha": 108.5, "beta": 101.8, "gamma": 101.29}, "sites": [["Li", "1a", 0, 0, 0], ["Li", "1f", 0.5, 0, 0.5], ["Li", "2i", 0.0703, 0.1929, 0.6977], ["Li", "2i", 0.1945, 0.3846, 0.3893], ["Li", "2i", 0.2788, 0.5965, 0.0982], ["W", "2i", 0.3917, 0.7795, 0.7821], ["O", "2i", 0.0737, 0.6094, 0.8451], ["O", "2i", 0.1663, 0.8118, 0.5722], ["O", "2i", 0.2779, 0.0107, 0.249], ["O", "2i", 0.3684, 0.1752, 0.9583], ["O", "2i", 0.4494, 0.4313, 0.664]], "relaxed_in": "r²SCAN", "starting_structure": "a calculated one from the Open Quantum Materials Database"}, "ground_state": {"method": "r²SCAN", "program": "our DFT code", "energy_above_hull_meV_per_atom": 0, "magnetic_order": "none"}, "notes_on_the_results": {"notes": ["Charges from +1 to −3 were calculated, in a supercell of 100 atoms whose images lie 10.1 Å apart. There, at one mean-value k-point, away from Γ, VASP relaxed 20 defect structures with PBEsol, and then, with r²SCAN, the best at each charge that the defect held. A relaxation stops, often at its first step in the second functional, once it is predicted to gain under 4 meV more in the first or 8 meV in the second, and that gain is counted. One that runs out of steps may have up to 50 meV left. The size correction (after Kumagai and Oba) uses a static permittivity of 15 to 23 by axis. Of three sites it is on the one that is lowest at a charge of +1, by 0.26 and 0.45 eV in PBEsol. Its other charges were started only there, and on another site its levels may differ. Of the five sites that O has, only three were calculated.", "VASP then ran HSE06 on five of the defect's structures and on the perfect cell, with the atoms held. Those are the states that were stable in r²SCAN or might become so, and the hybrid hasn't tested any other charge. The valence-band top is the perfect cell's highest level, moved by r²SCAN's step from its k-point to the true top, and the gap of 5.1 eV is HSE06's by our DFT code. These values leave out spin–orbit coupling, which narrows the ground state's gap by 0.07 eV.", "The study in r²SCAN has these doubts. A charge more negative than −1 would be unusual for this defect, and isn't counted. Its last electrons may be trapped on the host's atoms beside it. By this method an electron also traps itself in the perfect crystal, by 0.86 eV, so no more than the rest of its depth binds it to the defect. Whether a charge more negative than −1 is stable isn't known, since that turns on an energy that this method can't give. The hybrid ran only on its structures, so a level beside a charge of −2 isn't settled here either.", "As the Fermi level rises through the gap, the defect's charge seems to go from +1 to −1, then −2. (+1/−1) lies 4.17 eV above the valence-band top and 0.89 eV below the conduction-band bottom. It takes more than one electron at once (negative U), and there the charge 0 lies 0.15 eV higher. (−1/−2) isn't settled, and came out 4.72 eV above the valence-band top and 0.34 eV below the conduction-band bottom.", "Counting from the valence-band top, the study from r²SCAN's energies, in the same gap, has (+1/0) at 3.91 eV; (0/−1) unsettled at 4.61 eV; (−1/−2) at 4.75 eV. That study's energy at a charge of 0 isn't plain r²SCAN's, whose self-interaction tends to spread a carrier. The trapped electron's energy is taken from its orbital, as calculated in the same structure without that carrier. Not all of that study's levels are settled.", "At a charge of +1, it has 5 Li at 2.18 to 2.32 Å and 1 W at 2.47 Å, where O had 1 W at 1.90 Å and 5 Li at 2.04 to 2.11 Å, and lies 0.3 Å off the site. At a charge of −1, it has 5 Li at 2.18 to 2.32 Å and 1 W at 2.49 Å, where O had 1 W at 1.90 Å and 5 Li at 2.04 to 2.11 Å, and lies 0.3 Å off the site. At a charge of −2, with one unpaired electron and 61% of the atoms' spin on one W, it has 5 Li at 2.17 to 2.33 Å and 1 W at 2.45 Å, where O had 1 W at 1.90 Å and 5 Li at 2.04 to 2.11 Å, and lies 0.3 Å off the site.", "At a charge of −2, HSE06 leaves a force of 0.8 eV/Å, net of any in the perfect cell, on an atom, so that state might gain up to some tenths of an eV by relaxing. With self-interaction taken out, the study in r²SCAN traps an electron 1.15 eV from the conduction-band bottom, at a charge of 0. Methods can differ by half an eV or more on such a carrier, even on one structure.", "The remaining notes are on the crystal's structure and ground state.", "Learned potentials relaxed some other structures of this formula and put them higher, and DFT didn't calculate them, so one may still be lower."], "on_the_method": {"known_error": "Twenty donors' levels were 0.13 eV from measured ones on average, but the eight deeper than 0.1 eV were 0.3 off and the worst 1.2."}}, "run_times": {"this_property": ["Our DFT code, r²SCAN single point (20 atoms, 72 k-points): 14 s on 4 vCPUs (AMD EPYC).", "Our DFT code, HSE06 single point with band energies (20 atoms, 40 k-points, bands at 7 k-points): 95 s on 16 vCPUs (AMD EPYC).", "Our DFT code, r²SCAN single point with band energies (20 atoms, 120 k-points, bands at 4 k-points): 5 s on 16 vCPUs (AMD EPYC).", "Our DFT code, r²SCAN DFPT Γ-point phonons, permittivity and Born charges with their ground state (20 atoms, 72 k-points, further k-points of its own for the field's response): 46 s on 16 vCPUs (AMD EPYC).", "pydefect, finite-size charge corrections, 27 runs: 2 to 3 s each on 4 vCPUs, summing to 57 s.", "Its runs, timed or not, include those on the perfect crystal, and the semilocal search for the defect's structures."]}}